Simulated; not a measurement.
{"series": "Ir through openings in monolayer 1T-HfSe₂", "what_changes": "the opening", "about": "These values are gathered from the members' own records, and the series may have further members that aren't given here. A pair of members is compared in the methods that have both. The methods disagree on it if two put it in opposite orders, each by more than any stated margin, and it's otherwise too close to tell if one is within that margin. Signs are counted likewise. A percentage is null where the mean size is within the margin. Agreement between methods doesn't show that they're right.", "quantities": [{"quantity": "the barrier for one neutral atom to pass through, from where it lands on the upper face (0 where it falls into the opening; a low one can hide a deep trap, as it leaves out the energy to get away), in eV", "methods_and_checks": ["Plane-wave PAW DFT in our DFT code, on a neutral, free-standing sheet. r²SCAN+rVV10 (in TaS₂ and NbS₂, rev-vdW-DF2) relaxed the minima and paths, which the learned potential PET-MAD-S 1.6 proposed, and the other functionals are single points at its structures. The barriers are unchecked, as we found no measured one for a metal's passage through a known opening. Against related measurements, mostly on supported sheets or bulk crystals, r²SCAN+rVV10 missed two of our marks. Taking a top under the free atom's energy plus 0.3 eV as passable, it gave 4 of 5 reported outcomes (3 of them inferred with DFT's help), but not the only one that was blocked, Au at bilayer silica. For K on graphene it gave a binding 46% (0.46 eV) stronger, and a height just over 7% lower, than those on graphite, against marks of 25% and 7%. It met our marks on 6 bond lengths in graphene's holes (1.2% off on average; 4 are EXAFS fits of N-doped carbon powders) and on adatoms' sites and magnetism (5 of 6 right, but not Co's site). The search can miss a lower path or minimum. A second one, with other random starts and twice the effort, moved 5 of 58 random cases' barriers by over 0.1 eV: one down by 0.4 eV (53%), and four up by 8 to 14%. Another learned potential led DFT to a barrier over 0.1 eV lower in 2 of 27 (by 4 to 5%), and to such a deeper minimum in 1 of 28 (by 7% of its binding). Cells about twice as large moved 10 barriers by 0.05 eV on average (1.5% of their mean, but 45% of the smallest), and their binding energies by up to 7%, though the cases that depend most on the k-mesh weren't among them. In 4 cases VASP, on the same structures, differed by up to 0.02 eV in the barrier (at most 8%) and up to 0.13 eV in the binding energy (29% of that one)."], "members": [{"member": "no defect", "r²SCAN+rVV10": 1.1, "HSE06+rVV10": 1.22, "rev-vdW-DF2": 1.03, "RPBE": 1.17}, {"member": "one Se vacancy in the upper face", "note": "In r²SCAN+rVV10 the opening holds the atom 2.4 eV more tightly than the perfect sheet does, so getting away costs more than passing. The finer k-mesh moved r²SCAN+rVV10's barrier from 1.89 to 1.57 eV, so it probably depends on the cell's size too. On that mesh the guest leaves a band partly filled, which at this coverage costs an energy that a lone atom wouldn't pay.", "r²SCAN+rVV10": 1.57, "HSE06+rVV10": 1.34, "rev-vdW-DF2": 1.78, "RPBE": 1.89}, {"member": "two Se vacancies, one in each face and as close as they can be", "note": "In r²SCAN+rVV10 the opening holds the atom 3.8 eV more tightly than the perfect sheet does, so getting away costs more than passing. ", "r²SCAN+rVV10": 1.52, "HSE06+rVV10": 1.58, "rev-vdW-DF2": 1.43, "RPBE": 1.6}], "agreement": {"margin": 0.1, "all methods": {"on_each_member's_sign": {"agree": 3, "disagree": 0}, "on_each_pair's_order": {"agree": 2, "disagree": 1}}, "HSE06+rVV10 against r²SCAN+rVV10": {"on_each_member's_sign": {"agree": 3, "disagree": 0}, "on_each_pair's_order": {"agree": 2, "disagree": 0, "too_close_to_tell": 1}, "mean_difference": -0.0167, "mean_absolute_difference_as_percent_of_the_mean_size": 9.8, "mean_absolute_difference_in_changes_between_members_as_percent_of_their_mean_size": 74.5}, "rev-vdW-DF2 against r²SCAN+rVV10": {"on_each_member's_sign": {"agree": 3, "disagree": 0}, "on_each_pair's_order": {"agree": 2, "disagree": 0, "too_close_to_tell": 1}, "mean_difference": 0.0167, "mean_absolute_difference_as_percent_of_the_mean_size": 8.8, "mean_absolute_difference_in_changes_between_members_as_percent_of_their_mean_size": 63.8}, "RPBE against r²SCAN+rVV10": {"on_each_member's_sign": {"agree": 3, "disagree": 0}, "on_each_pair's_order": {"agree": 2, "disagree": 0, "too_close_to_tell": 1}, "mean_difference": 0.157, "mean_absolute_difference_as_percent_of_the_mean_size": 11.2, "mean_absolute_difference_in_changes_between_members_as_percent_of_their_mean_size": 53.2}}}, {"quantity": "the atom's binding energy in the deepest minimum that was found at the opening with the sheet's atoms in their places, from the free atom (positive where it binds), in eV", "methods_and_checks": ["Plane-wave PAW DFT in our DFT code, on a neutral, free-standing sheet. r²SCAN+rVV10 (in TaS₂ and NbS₂, rev-vdW-DF2) relaxed the minima and paths, which the learned potential PET-MAD-S 1.6 proposed, and the other functionals are single points at its structures. The barriers are unchecked, as we found no measured one for a metal's passage through a known opening. Against related measurements, mostly on supported sheets or bulk crystals, r²SCAN+rVV10 missed two of our marks. Taking a top under the free atom's energy plus 0.3 eV as passable, it gave 4 of 5 reported outcomes (3 of them inferred with DFT's help), but not the only one that was blocked, Au at bilayer silica. For K on graphene it gave a binding 46% (0.46 eV) stronger, and a height just over 7% lower, than those on graphite, against marks of 25% and 7%. It met our marks on 6 bond lengths in graphene's holes (1.2% off on average; 4 are EXAFS fits of N-doped carbon powders) and on adatoms' sites and magnetism (5 of 6 right, but not Co's site). The search can miss a lower path or minimum. A second one, with other random starts and twice the effort, moved 5 of 58 random cases' barriers by over 0.1 eV: one down by 0.4 eV (53%), and four up by 8 to 14%. Another learned potential led DFT to a barrier over 0.1 eV lower in 2 of 27 (by 4 to 5%), and to such a deeper minimum in 1 of 28 (by 7% of its binding). Cells about twice as large moved 10 barriers by 0.05 eV on average (1.5% of their mean, but 45% of the smallest), and their binding energies by up to 7%, though the cases that depend most on the k-mesh weren't among them. In 4 cases VASP, on the same structures, differed by up to 0.02 eV in the barrier (at most 8%) and up to 0.13 eV in the binding energy (29% of that one)."], "members": [{"member": "no defect", "r²SCAN+rVV10": 4.88, "HSE06+rVV10": 4.78, "rev-vdW-DF2": 5.39, "RPBE": 4.31}, {"member": "one Se vacancy in the upper face", "note": "The finer k-mesh moved r²SCAN+rVV10's barrier from 1.89 to 1.57 eV, so it probably depends on the cell's size too. On that mesh the guest leaves a band partly filled, which at this coverage costs an energy that a lone atom wouldn't pay.", "r²SCAN+rVV10": 7.31, "HSE06+rVV10": 6.9, "rev-vdW-DF2": 7.49, "RPBE": 6.33}, {"member": "two Se vacancies, one in each face and as close as they can be", "r²SCAN+rVV10": 8.63, "HSE06+rVV10": 8.37, "rev-vdW-DF2": 8.61, "RPBE": 7.46}], "agreement": {"margin": 0.1, "all methods": {"on_each_member's_sign": {"agree": 3, "disagree": 0}, "on_each_pair's_order": {"agree": 3, "disagree": 0}}, "HSE06+rVV10 against r²SCAN+rVV10": {"on_each_member's_sign": {"agree": 3, "disagree": 0}, "on_each_pair's_order": {"agree": 3, "disagree": 0}, "mean_difference": -0.257, "mean_absolute_difference_as_percent_of_the_mean_size": 3.7, "mean_absolute_difference_in_changes_between_members_as_percent_of_their_mean_size": 8.3}, "rev-vdW-DF2 against r²SCAN+rVV10": {"on_each_member's_sign": {"agree": 3, "disagree": 0}, "on_each_pair's_order": {"agree": 3, "disagree": 0}, "mean_difference": 0.223, "mean_absolute_difference_as_percent_of_the_mean_size": 3.4, "mean_absolute_difference_in_changes_between_members_as_percent_of_their_mean_size": 14.1}, "RPBE against r²SCAN+rVV10": {"on_each_member's_sign": {"agree": 3, "disagree": 0}, "on_each_pair's_order": {"agree": 3, "disagree": 0}, "mean_difference": -0.907, "mean_absolute_difference_as_percent_of_the_mean_size": 13.1, "mean_absolute_difference_in_changes_between_members_as_percent_of_their_mean_size": 16.0}}}]}